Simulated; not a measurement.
{"formula": "AgBSe2", "space_group": "C2/c", "property": "electronic permittivity and Born charges", "method": {"name": "HSE06 perturbation theory, with the ions held, on the structure from r²SCAN+rVV10", "program": "dft", "known_error": "In our tests of HSE06 on 19 crystals without moments, the electronic permittivity was typically 2% from the measured one, and at worst 35% too low."}, "notes": ["Those differ slightly, which adds to the error of any difference between the runs, and can by itself fail a check.", "The indices and the reflectance, at normal incidence, hold well below the gap and above the vibrations, and the polarisability is by Clausius and Mossotti's relation. A single permittivity is a mean over directions, and the single index and the reflectance follow from the mean electronic permittivity. The principal indices are listed lowest first, and the birefringence is their spread.", "Tensors have x along a and y in the plane of a and b, and a Born tensor is that of the atom at its site's listed position, with a row for each direction of the field.", "The remaining notes are on the crystal's structure and ground state.", "r²SCAN+rVV10 puts Cu's and Ag's filled d levels too high, so such a compound's gap is typically 0.6 to 1.1 eV too narrow, and can close."], "caution": "Some of these results are doubtful; see the notes after them.", "structure": {"cell": {"a": 8.264, "b": 8.425, "c": 5.49, "beta": 124.55}, "sites": [["Ag", "4e", 0, 0.0447, 0.25], ["B", "4e", 0, 0.492, 0.25], ["Se", "8f", 0.16, 0.3693, 0.6454]], "relaxed_in": "r²SCAN+rVV10", "starting_structure": "a calculated one from the Alexandria database"}, "values": {"electronic_permittivity": 7.19, "refractive_index": 2.68, "principal_refractive_indices": [2.496, 2.717, 2.822], "birefringence": 0.326, "reflectance_below_the_gap": 0.209, "electronic_polarisability_Å3_per_formula_unit": 12.7, "electronic_permittivity_tensor": [[7.86, 0, 0.22], [0, 6.23, 0], [0.22, 0, 7.48]], "born_charges_e": [{"site": "Ag", "mean": 1.34, "tensor": [[1.24, 0, 0.28], [0, 1.28, 0], [0.45, 0, 1.51]]}, {"site": "B", "mean": 1.46, "tensor": [[1.66, 0, -0.66], [0, 0.64, 0], [-0.81, 0, 2.08]]}, {"site": "Se", "mean": -1.4, "tensor": [[-1.45, 0.39, 0.19], [0.14, -0.96, 0.04], [0.18, 0.05, -1.8]]}]}, "ground_state": {"method": "r²SCAN+rVV10", "program": "dft", "energy_above_hull_meV_per_atom": 86, "magnetic_order": "none"}, "notes_on_the_results": {"notes": ["The field's first k-mesh was too coarse, so HSE06's response is from a finer one.", "Light that passes straight through the layers has indices of 2.717 and 2.822, which differ by 0.105.", "Where the gap without exact exchange is narrow or closed, as it is here, HSE06's electronic permittivity can be far off.", "The structure's stability wasn't tested in HSE06. In r²SCAN+rVV10 a vibration at Γ is imaginary, at 49i cm⁻¹.", "The remaining notes are on the crystal's structure and ground state.", "The crystal's relaxation moved far from the starting structure.", "Another structure of this formula, one built by analogy with a form of CuBSe₂, in space group I-42d, lies 41 meV per atom below the crystal."]}, "run_times": {"this_property": ["HSE06 single point (8 atoms, 32 k-points): 11 s on 16 vCPUs (AMD EPYC).", "HSE06 DFPT permittivity and Born charges with their ground state (8 atoms, 32 k-points): 8.1 min on 16 vCPUs (AMD EPYC).", "r²SCAN DFPT permittivity and Born charges with their ground state (8 atoms, 32 k-points): 87 s on 4 vCPUs (AMD EPYC).", "r²SCAN DFPT permittivity and Born charges with their ground state (8 atoms, 100 k-points, further k-points of its own for the field's response): 27 s on 16 vCPUs (AMD EPYC).", "HSE06 DFPT permittivity and Born charges with their ground state (8 atoms, 100 k-points, further k-points of its own for the field's response): 70 s on 32 vCPUs (AMD EPYC).", "Together these used 3.1 vCPU-hours."]}}